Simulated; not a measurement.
{"formula": "Li2ZrCl6", "space_group": "P-31c", "property": "relaxed structure and formation energy", "method": {"name": "r²SCAN+rVV10", "program": "dft", "known_error": "On layered crystals in our tests, it missed measured formation enthalpies by 0.08 eV per atom and volumes by 1.9% on average. Its competing phases and elements may have used any of our builds. Put on one zero, their energies agreed within 0.13 meV per atom in nine of ten, but about one magnetic run in fifty ended in another state."}, "notes": ["A learned potential took the relaxation's first steps, and DFT finished it. No distortion of lower symmetry was looked for, except any that an order of spins or orbitals brings, so the crystal may be unstable against one.", "The hull is built from a list of measured and predicted phases of these elements, in the same method. Most of those were relaxed by a learned potential and then loosely by DFT, which in a few left the potential's cell as it was.", "In our tests the cohesive energies of 22 transition metals missed by 0.4 eV per atom on average, and a compound carries its elements' errors in proportion.", "A label such as Li1 counts that element's sites, in the structure's order.", "The formation energy is relative to bcc Li, ω-Zr (lower in r²SCAN+rVV10 than its usual form) and Cl₂ molecules.", "The gap of a halide in r²SCAN+rVV10 is typically 25 to 35% too narrow, by our tests."], "structure": {"cell": {"a": 6.308, "c": 11.664}, "sites": [["Li", "2a", 0, 0, 0.25], ["Li", "2c", "1/3", "2/3", 0.25], ["Zr", "2d", "2/3", "1/3", 0.25], ["Cl", "12i", 0.0094, 0.3423, 0.6304]], "relaxed_in": "r²SCAN+rVV10", "before_relaxation": {"source": "a guess, made by putting other elements into another crystal's structure, and relaxing or resizing it with learned potentials", "space_group": "P-31c", "cell": {"a": 6.333, "c": 12.626}, "sites": [["Li", "2a", 0, 0, 0.25], ["Li", "2c", "1/3", "2/3", 0.25], ["Zr", "2d", "2/3", "1/3", 0.25], ["Cl", "12i", 0.01, 0.3434, 0.6391]]}}, "values": {"formation_energy_eV_per_atom": -2.168, "energy_above_hull_meV_per_atom": 0, "cohesive_energy_eV_per_atom": 4.07, "band_gap_eV": 3.94, "gap_is_direct": false, "least_direct_gap_eV": 4.03, "density_g_per_cm3": 2.63, "volume_Å3_per_atom": 22.33, "magnetic_order": "none", "dimensions_of_bonding": 2, "is_polar": false, "nearest_neighbours_Å": {"Zr–Cl": 2.48, "Li–Cl": 2.55}, "neighbours": {"Li1": "6 Cl at 2.55 Å [LiCl₆ octahedron, angles 86 to 93°]", "Li2": "6 Cl at 2.55 Å [LiCl₆ octahedron, angles 86 to 93°]", "Zr": "6 Cl at 2.48 Å [ZrCl₆ octahedron]", "Cl": "1 Zr at 2.48 Å and 2 Li at 2.55 Å"}, "shortest_distances_of_other_pairs_Å": {"Li–Li": 3.64, "Li–Zr": 3.64}, "lowest_mixture_of_other_formulas": [{"formula": "ZrCl4", "space_group": "P2/c", "share_of_atoms": 0.556, "formation_energy_eV_per_atom": -2.161, "structure_is_from": "the Materials Project"}, {"formula": "LiCl", "space_group": "Fm-3m", "share_of_atoms": 0.444, "formation_energy_eV_per_atom": -2.126, "structure_is_from": "the Materials Project"}], "energy_above_that_mixture_meV_per_atom": -23}, "measured": ["Measured on Li2ZrCl6 (phase not stated): density 2.5 g/cm³ (298 K)."], "notes_on_the_results": {"notes": ["Through its 6 Cl, each Li shares edges with 3 Li and 3 Zr. Through its 6 Cl, Zr shares edges with 6 Li.", "The strongest bonds, judged by their lengths, form layers, and the shortest contact between those is Cl–Cl at 3.67 Å.", "An estimate puts this formula's other structure higher. It rests on a stored DFT result in the DFT code's r²SCAN, shifted by a fit to the scale of the DFT code's r²SCAN+rVV10. Only the shift depends on a structure that a learned potential relaxed.", "No moments survive from a start with parallel spins.", "The band gap is indirect, from Γ to M. The least direct gap lies at Γ."]}, "run_times": {"relaxation_and_ground_state": ["The learned potential PET-MAD, first guess at the structure, which DFT may not use (18 atoms): 16 s on 4 vCPUs (AMD EPYC).", "r²SCAN+rVV10 single point (18 atoms, 32 k-points, spin-polarised): 20 s on 4 vCPUs (Intel Xeon).", "r²SCAN+rVV10 relaxation, 3 runs (18 atoms): from 5 s (32 k-points, 2 steps) to 15 s (144 k-points, 2 steps) on 16 vCPUs (Intel Xeon), summing to 29 s.", "r²SCAN+rVV10 single point with band energies, 2 runs (18 atoms, 32 k-points): 6 s (bands at 22 k-points) and 16 s (bands at 38 k-points) on 16 vCPUs (Intel Xeon).", "Together these used 16 vCPU-minutes."]}}